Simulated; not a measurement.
{"formula": "Ba3Ge4", "space_group": "Cmmm", "property": "vacancy", "of": {"defect": "Ge vacancy", "site": ["Ge", "8p", 0.1386, 0.2971, 0], "charge": 0}, "method": {"name": "r²SCAN supercell, relaxed in a fixed cell", "program": "dft", "known_error": "In 25 pure metals the vacancy's energy was 0.3 eV from the measured one on average and up to 1.1 eV off, and five vacancies other than O's in compounds with a gap were 0.2 to 1.1 eV too low; no alloy or metallic compound was checked, and of magnetic compounds only two oxides, whose O vacancies were 0.3 and 0.9 eV too high."}, "notes": ["It is in a supercell of 84 atoms that repeats every 12.2 Å.", "In the compound the chemical potential of Ge is at most its element's, and wherever it is lower, the vacancy costs less by as much.", "Only the neutral defect was calculated, though in a crystal with a gap a charged one may cost less.", "An element's sites are numbered in the order in which the structure lists them."], "caution": "The crystal's structure or ground state is in some doubt; see the notes after the results.", "values": {"formation_energy_with_its_atom_put_in_its_element_eV": 1.17, "the_same_with_no_atom_moved_eV": 1.77, "element_as": "Ge (space group Fd-3m)", "change_of_net_moment_muB": 0.0}, "structure": {"cell": {"a": 11.826, "b": 12.288, "c": 12.175}, "sites": [["Ba", "4g", 0.1624, 0, 0], ["Ba", "4j", 0, 0.3419, 0.5], ["Ba", "4k", 0, 0, 0.3248], ["Ba", "4l", 0, 0.5, 0.1604], ["Ba", "8m", 0.25, 0.25, 0.2561], ["Ge", "8n", 0, 0.2071, 0.1385], ["Ge", "8o", 0.3023, 0, 0.3492], ["Ge", "8p", 0.1386, 0.2971, 0], ["Ge", "8q", 0.1952, 0.1036, 0.5]], "relaxed_in": "r²SCAN", "starting_structure": "a measured one from the Crystallography Open Database"}, "ground_state": {"method": "r²SCAN", "program": "dft", "energy_above_hull_meV_per_atom": 0, "magnetic_order": "none"}, "notes_on_the_results": {"notes": ["Of the sites that DFT relaxed, the cheapest is Ge3.", "Relaxing moves the nearest atoms: 3 Ge by between 0.15 Å inwards and 0.23 Å outwards. The distances that shorten by 0.4 Å or more, to under 3.6 Å, are 2 Ge–Ge from 3.33 to 2.67 Å and 1 Ge–Ge from 3.28 to 2.86 Å.", "The crystal's gap in r²SCAN is 0.09 eV, and the vacancy leaves no level deep in it, and no free electrons or holes.", "A learned potential (PET-OMat) gave DFT its first guesses, and found no other low minimum by pushing the atoms around this vacancy. From the undistorted crystal, DFT reached the same energy. Also relaxed: Ge4 from its first guess, 0.12 eV higher (its largest move is Ge's 0.50 Å and its shortest new contact is Ge–Ge at 2.68 Å); Ge2, 0.15 eV higher (its largest move is Ge's 0.28 Å); Ge1, 0.18 eV higher (its largest move is Ge's 0.27 Å); Ge4 from the undistorted crystal, 0.22 eV higher.", "The remaining notes are on the crystal's structure and ground state.", "In r²SCAN, a gap as narrow as this crystal's is often half the real one, or less."]}, "run_times": {"this_property": ["The learned potential PET-OMat, relaxations of a supercell with a vacancy (83 atoms, 4 defect positions): 75 s on 16 vCPUs (AMD EPYC).", "r²SCAN relaxation in a fixed cell, 8 runs (6 k-points): from 37 s (83 atoms, 5 steps) to 3.6 min (83 atoms, 8 steps) on 16 vCPUs, summing to 18 min.", "r²SCAN single point, 22 runs: from 9 s (28 atoms, 81 k-points) to 4.6 min (83 atoms, 3×3×3 k-mesh) on 16 vCPUs, summing to 44 min.", "r²SCAN single point (28 atoms, 18 k-points): 29 s on 4 vCPUs (Intel Xeon).", "Together these used 17 vCPU-hours.", "Its runs, timed or not, include those on the perfect crystal, but not any shared ones behind its element's energy."]}}